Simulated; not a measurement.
{"formula": "Tl3BiSe4", "space_group": "R-3m", "property": "relaxed structure and formation energy", "method": {"name": "r²SCAN+rVV10", "program": "dft"}, "notes": ["A learned potential took the relaxation's first steps, and DFT finished it. No distortion of lower symmetry was looked for, except any that an order of spins or orbitals brings, so the crystal may be unstable against one.", "The values with spin–orbit coupling rest on a further run, with no atom moved. All the others leave it out. In our tests on four compounds of Pb, formation energies lay 0.12 eV per atom below measured enthalpies on average without the coupling, and 0.03 below with it.", "The hull is built from a list of measured and predicted phases of these elements, in the same method. Most of those were relaxed by a learned potential and then loosely by DFT, which in a few left the potential's cell as it was.", "Without spin–orbit coupling, which lowers free atoms of Tl, Pb, Bi and Po, the cohesive energy is too high.", "A label such as Tl1 counts that element's sites, in the structure's order.", "The formation energy is relative to hcp Tl, rhombohedral Bi and trigonal Se.", "Our list of phases has no other structure of this formula, so none was compared.", "Its two gaps alone don't show whether spin–orbit coupling has inverted the bands."], "caution": "Some of these results are doubtful; see the notes after them.", "structure": {"cell": {"a": 4.203, "c": 44.601}, "sites": [["Tl", "3a", 0, 0, 0], ["Tl", "6c", 0, 0, 0.2518], ["Bi", "3b", 0, 0, 0.5], ["Se", "6c", 0, 0, 0.1292], ["Se", "6c", 0, 0, 0.3685]], "relaxed_in": "r²SCAN+rVV10", "before_relaxation": {"source": "a calculated one from the Alexandria database", "space_group": "R-3m", "cell": {"a": 4.276, "c": 45.126}, "sites": [["Tl", "3a", 0, 0, 0], ["Tl", "6c", 0, 0, 0.2515], ["Bi", "3b", 0, 0, 0.5], ["Se", "6c", 0, 0, 0.1297], ["Se", "6c", 0, 0, 0.3686]]}}, "values": {"formation_energy_eV_per_atom": -0.418, "energy_above_hull_meV_per_atom": 19, "cohesive_energy_eV_per_atom": 2.97, "band_gap_eV": 0.0, "states_at_fermi_level_per_eV_per_atom": 0.03, "unenhanced_sommerfeld_coefficient_mJ_per_K2_per_mol_of_atoms": 0.06, "density_g_per_cm3": 8.31, "volume_Å3_per_atom": 28.43, "magnetic_order": "none", "formation_energy_with_spin_orbit_eV_per_atom": -0.346, "band_gap_with_spin_orbit_eV": 0.06, "dimensions_of_bonding": 3, "is_polar": false, "nearest_neighbours_Å": {"Tl–Se": 2.89, "Bi–Se": 2.95}, "neighbours": {"Tl1": "6 Se at 2.89 Å [TlSe₆ octahedron, angles 87 to 93°]", "Tl2": "6 Se (3 at 3.19 and 3 at 3.23 Å) [TlSe₆ octahedron, angles 81 to 98°]", "Bi": "6 Se at 2.95 Å [BiSe₆ octahedron]", "Se1": "3 Bi at 2.95 Å and 3 Tl at 3.23 Å", "Se2": "6 Tl (3 at 2.89 and 3 at 3.19 Å)"}, "lowest_mixture_of_other_formulas": [{"formula": "TlSe", "space_group": "I4/mcm", "share_of_atoms": 0.5, "formation_energy_eV_per_atom": -0.371, "structure_is_from": "the Materials Project"}, {"formula": "TlBiSe2", "space_group": "R-3m", "share_of_atoms": 0.5, "formation_energy_eV_per_atom": -0.505, "structure_is_from": "the Materials Project"}], "energy_above_that_mixture_meV_per_atom": 19}, "notes_on_the_results": {"notes": ["The states at the Fermi level are averaged over about 0.1 eV. Its bands overlap so little that this average may be what gives it most of them, so they and the Sommerfeld coefficient are only rough.", "Through its 6 Se, Tl1 shares edges with 12 Tl, and corners with 6 Tl (Tl–Se–Tl 172°). Through its 6 Se, Tl2 shares edges with 9 Tl and 3 Bi, and corners with 3 Tl (Tl–Se–Tl 172°) and 3 Bi. Through its 6 Se, Bi shares edges with 6 Tl and 6 Bi, and corners with 6 Tl.", "The relaxed crystal is itself among the listed phases, one from Alexandria.", "No moments survive from a start with parallel spins.", "Any gap is under 0.05 eV, as the valence and conduction bands touch or nearly do.", "Its bands, in r²SCAN+rVV10, touch or overlap only slightly, and that functional can close a real gap."], "on_the_method": {"known_error": "On compounds with a large volume per atom in our tests, it missed measured formation enthalpies by 0.06 eV per atom and volumes by 1.7% on average. Its competing phases and elements may have used any of our builds. Put on one zero, their energies agreed within 0.13 meV per atom in nine of ten, but about one magnetic run in fifty ended in another state."}}, "run_times": {"relaxation_and_ground_state": ["The learned potential PET-MAD, first guess at the structure, which DFT may not use (8 atoms): 11 s on 4 vCPUs (Intel Xeon).", "r²SCAN+rVV10 single point, 3 runs (8 atoms): from 7 s (64 k-points, light settings) to 13 s (49 k-points, spin-polarised) on 4 vCPUs (Intel Xeon), summing to 30 s.", "r²SCAN+rVV10 relaxation (8 atoms, 100 k-points, 7 steps): 25 s on 4 vCPUs (AMD EPYC).", "r²SCAN+rVV10 relaxation (8 atoms, 196 k-points, 5 steps): 16 s on 16 vCPUs (Intel Xeon).", "r²SCAN+rVV10 single point with band energies, 2 runs (8 atoms, 121 k-points): 12 s (bands at 341 k-points) and 22 s (bands at 90 k-points) on 16 vCPUs.", "r²SCAN+rVV10 single point with band energies (8 atoms, 121 k-points, bands at 11 k-points): 15 s on 4 vCPUs (Intel Xeon).", "r²SCAN+rVV10 single point with density of states (8 atoms, 100 k-points, 800-point k-mesh for the density of states): 15 s on 16 vCPUs (Intel Xeon).", "r²SCAN+rVV10+SOC single point with density of states (8 atoms, 100 k-points, 800-point k-mesh for the density of states): 2.3 min on 16 vCPUs (Intel Xeon).", "r²SCAN+rVV10+SOC single point with band energies, 2 runs (8 atoms, 100 k-points): 10 s (bands at 9 k-points) and 17 s (with a search for the band edges over many further k-points) on 16 vCPUs (Intel Xeon).", "Together these used 67 vCPU-minutes."]}}